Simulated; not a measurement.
{"formula": "La2CoPd3Ge4", "space_group": "P4mm", "property": "electric field gradients and quadrupole couplings", "method": {"name": "r²SCAN", "program": "our DFT code", "known_error": "In our tests on 74 crystals, 83 quadrupole couplings of various elements lay typically 10% from the measured ones, and within 25% four times in five, though small ones can be far off."}, "notes": ["The gradients are for atoms at rest. Vzz is the tensor's principal value of largest size. A coupling is the size of eQVzz/h, for the isotope's tabulated quadrupole moment Q (Stone, IAEA, INDC(NDS)-0833, 2021). A site's number counts its element's sites in the structure's order.", "The remaining notes are on the crystal's structure and ground state.", "r²SCAN puts the magnetic metals Cr, Fe and Co too low in energy beside many of their compounds, so one that has been made can seem unstable, most of all where that element is among its competing phases."], "caution": "Some of these results are doubtful; see the notes after them.", "structure": {"cell": {"a": 4.339, "c": 9.927}, "sites": [["La", "1a", 0, 0, 0], ["La", "1b", 0.5, 0.5, 0.4883], ["Co", "1a", 0, 0, 0.361], ["Pd", "1b", 0.5, 0.5, 0.1239], ["Pd", "2c", 0.5, 0, 0.7397], ["Ge", "1a", 0, 0, 0.5975], ["Ge", "1b", 0.5, 0.5, 0.8715], ["Ge", "2c", 0.5, 0, 0.2562]], "relaxed_in": "r²SCAN", "starting_structure": "a calculated one, made by putting other elements into a structure from the Materials Project or the Crystallography Open Database and relaxing it with the learned potential PET-OMat"}, "values": {"sites": {"La1": {"Vzz_1e21_V_per_m2": 1.89, "asymmetry": 0.0, "isotope": "139La", "quadrupole_coupling_size_MHz": 9.43, "highest_NQR_line_MHz": 2.02}, "La2": {"Vzz_1e21_V_per_m2": 4.37, "asymmetry": 0.0, "isotope": "139La", "quadrupole_coupling_size_MHz": 21.8, "highest_NQR_line_MHz": 4.66}, "Co": {"Vzz_1e21_V_per_m2": -1.35, "asymmetry": 0.0, "Vzz_axis": "along c (towards a neighbouring Ge)", "isotope": "59Co", "quadrupole_coupling_size_MHz": 13.7, "highest_NQR_line_MHz": 2.93}, "Pd1": {"Vzz_1e21_V_per_m2": -1.92, "asymmetry": 0.0, "isotope": "105Pd", "quadrupole_coupling_size_MHz": 30.6, "highest_NQR_line_MHz": 9.18}, "Pd2": {"Vzz_1e21_V_per_m2": 2.77, "asymmetry": 0.08, "isotope": "105Pd", "quadrupole_coupling_size_MHz": 44.2, "highest_NQR_line_MHz": 13.2}, "Ge1": {"Vzz_1e21_V_per_m2": -2.33, "asymmetry": 0.0, "isotope": "73Ge", "quadrupole_coupling_size_MHz": 11.0, "highest_NQR_line_MHz": 1.84}, "Ge2": {"Vzz_1e21_V_per_m2": 0.39, "asymmetry": 0.0, "isotope": "73Ge", "quadrupole_coupling_size_MHz": 1.86, "highest_NQR_line_MHz": 0.311}, "Ge3": {"Vzz_1e21_V_per_m2": 9.9, "asymmetry": 0.57, "isotope": "73Ge", "quadrupole_coupling_size_MHz": 46.9, "highest_NQR_line_MHz": 7.61}}}, "ground_state": {"method": "r²SCAN", "program": "our DFT code", "energy_above_hull_meV_per_atom": 16, "magnetic_order": "none"}, "notes_on_the_results": {"notes": ["By Löwdin's projections, Co's d orbitals hold 7.99 electrons, and dxy + dx²−y² − (dxz + dyz)/2 − dz² is −0.11, with z along the axis of Vzz. These counts move charge from anions to cations, so they compare only between sites with like neighbours, and to about 0.03 electron. A positive imbalance makes Vzz more positive, but uneven p orbitals, which aren't counted, often outweigh it.", "The gradient at Pd1 and Pd2 is what is left of large parts that cancel. In our repeats of gradients over 0.3 × 10²¹ V/m² that passed our other checks, our DFT code's and VASP's sizes differed by over a quarter at 3 of 36 sites of Pd and 12 of 55 of Pt.", "At La1, La2, Pd1, Pd2, Ge1, Ge2 and Ge3, a coarser mesh of k-points may change the gradient by up to a quarter, or by 0.04 × 10²¹ V/m² where it is small."]}, "run_times": {"this_property": ["Our DFT code, r²SCAN single point with electric field gradients (10 atoms, 2,250 k-points): 38 s on 16 vCPUs (AMD EPYC).", "Our DFT code, r²SCAN single point with electric field gradients (10 atoms, 968 k-points): 69 s on 4 vCPUs (AMD EPYC).", "Our DFT code, r²SCAN single point (10 atoms, 486 k-points): 58 s on 4 vCPUs (AMD EPYC).", "Together these used 19 vCPU-minutes."]}}